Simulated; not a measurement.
{"formula": "ZnTa2O6", "space_group": "P4_2/mnm", "property": "surface energy and band edges", "of": {"face": "(1 0 0)", "termination": "3 O, with ZnTa2 at 0.94 Å beneath it as cut"}, "method": {"name": "r²SCAN on a slab, with HSE06 for the band edges that are marked so", "program": "dft", "known_error": "In our tests on ten faces, ionisation energies were on average 0.4 eV off in HSE06 and 0.8 in r²SCAN, and up to 1.1 and 1.7 too low (MgO), and seven faces' affinities 0.3 and 0.4 eV off on average, and up to 0.9 and 1.2; the surface energy is untested."}, "notes": ["The cut breaks 9.2 Ta–O (1.98 Å) and 4.6 Zn–O (2.08 Å) bonds per nm², for the two new faces together.", "The slab is bare and stoichiometric. A learned potential (PET-OMat) chose its cut and starting positions, from which r²SCAN relaxed it, with its middle held. A reconstruction may have been missed.", "The values leave out spin–orbit coupling.", "The remaining notes are on the crystal's structure and ground state.", "In a wide-gap oxide of Ti, V, Nb, Ta, Mo or W, the gap in r²SCAN is typically 0 to 15% below the measured edge of absorption, by our tests."], "values": {"surface_energy_J_per_m2": 1.1, "ionisation_energy_eV": 7.96, "electron_affinity_eV": 4.51, "ionisation_energy_hse06_eV": 8.73, "electron_affinity_hse06_eV": 4.22, "gap_at_face_eV": 3.45, "tensile_surface_stress_averaged_over_directions_N_per_m": -1.1, "outer_atoms_move_out_from_slab_middle_A": {"O": 0.07}}, "structure": {"cell": {"a": 4.739, "c": 9.189}, "sites": [["Zn", "2a", 0, 0, 0], ["Ta", "4e", 0, 0, 0.332], ["O", "4f", 0.3109, 0.3109, 0], ["O", "8j", 0.2957, 0.2957, 0.323]], "relaxed_in": "r²SCAN", "starting_structure": "a calculated one from the Materials Cloud three-dimensional crystals database, as copied in the data set Massive Atomic Diversity", "slab": {"atoms": 90, "thickness_A": 23.7, "surface_cell": {"a": 4.74, "b": 9.19, "gamma": 90.0}}}, "ground_state": {"method": "r²SCAN", "program": "dft", "energy_above_hull_meV_per_atom": 7, "magnetic_order": "none"}, "notes_on_the_results": {"notes": ["The remaining notes are on the crystal's structure and ground state.", "The crystal lies 7 meV per atom above another structure of this formula, a measured one (COD 2002311) in space group Pbcn."]}, "run_times": {"this_property": ["The learned potential PET-OMat, first guess at the structure, which DFT may not use (18 atoms): 11 s on 4 vCPUs (Intel Xeon).", "The learned potential PET-OMat, screening and relaxations of candidate slabs, 3 runs (at most 128 atoms): from 2.0 min (1 face) to 13 min (13 faces) on 16 vCPUs (AMD EPYC), summing to 17 min.", "r²SCAN relaxation in a fixed cell, 6 runs (cell with vacuum): from 1.9 min (54 atoms, 8 k-points, 6 steps) to 9.7 min (108 atoms, 6 k-points, 11 steps) on 16 vCPUs (AMD EPYC), summing to 30 min.", "r²SCAN single point, 7 runs (cell with vacuum): from 24 s (72 atoms, 9 k-points) to 1.9 min (108 atoms, 15 k-points) on 16 vCPUs (AMD EPYC), summing to 7.2 min.", "r²SCAN single point, 5 runs: from 10 s (18 atoms, 90 k-points) to 99 s (72 atoms, 4 k-points, cell with vacuum) on 4 vCPUs (AMD EPYC), summing to 3.6 min.", "r²SCAN single point with band energies, 3 runs (cell with vacuum): from 3.3 min (108 atoms, 9 k-points, bands at 14 k-points) to 5.9 min (108 atoms, 15 k-points, bands at 22 k-points) on 16 vCPUs (AMD EPYC), summing to 14 min.", "r²SCAN single point with band energies, 2 runs (18 atoms, bands at 1 k-point): 7 s (32 k-points) and 7 s (75 k-points) on 4 vCPUs (AMD EPYC).", "HSE06 single point with band energies (18 atoms, 32 k-points, bands at 1 k-point): 26 s on 16 vCPUs (AMD EPYC).", "HSE06 single point, 3 runs (cell with vacuum): from 7.8 min (54 atoms, 6 k-points) to 17 min (72 atoms, 6 k-points) on 16 vCPUs (AMD EPYC), summing to 41 min.", "Together these used 29 vCPU-hours.", "These runs were for 3 cuts of its faces together."]}}